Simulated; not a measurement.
{"fragment": "Al(CH3)3F", "formula": "AlC3H9F", "face": "Ru(0001)", "about": "Part of a network of reactions for the thermal atomic layer deposition of Ru on itself. The slab was cut from the crystal at rev-vdW-DF2's lattice (a = 2.711, c = 4.276 Å), and is 6.4 Å thick, with its lowest 50% of atoms held. In rev-vdW-DF2's tests of this slab with Cl, CO and an adatom, a finer k-mesh than the energies' moved an energy of adsorption by up to 0.01 eV (0.5%), a wider cell (where the site was the same) by 0.01 eV (0.6%), and more held layers by 0.07 eV (3.3%), where the percentages are of those energies' mean size.", "method": "Plane-wave PAW DFT. rev-vdW-DF2 made the structures and vibrations, from starts that learned potentials proposed, and r²SCAN+rVV10, optB88-vdW and RPBE are single points on those structures. optB88-vdW is close kin to rev-vdW-DF2, so their agreement shows little, and RPBE has no dispersion, so it binds large fragments too weakly. A star marks what is adsorbed. Each fragment is alone in its cell on a clean face, where a film that grows is crowded and rough. Energies are electronic, with no zero-point energy unless they say so. The slab is Ru64, with its lowest 32 atoms held, in a cell of 1.02 nm² by 25 Å, with a dipole correction. Its k-mesh is 2×2 shifted for structures and 3×3 shifted for energies, which are extrapolated from a Gaussian smearing of 0.2 eV. Each energy had a search for lower electronic states. rev-vdW-DF2's also tested for a magnet, and the other methods have spin only where it found one. Free molecules and solids were relaxed in rev-vdW-DF2 too, in cells and meshes of their own, and each method has one cutoff for them and the slab. Atoms count as bonded within 1.22 times the sum of their covalent radii plus 0.1 Å, and hollows of different stacking aren't told apart. Wavenumbers are with the slab held still, so by the reduced mass the stretch of a bond to one of its atoms is too low, by up to about half where that atom is much the lighter.", "search": "The learned potential PET-MAD relaxed 112 starts, which were made by docking it at random sites. It then tried 96 changes to the lowest. Another learned potential relaxed 144 more starts. DFT relaxed 7 of the proposed structures.", "known_errors": ["Against 9 binding energies of H, O and small molecules on Ru, Rh and Ir, derived from measurements, the mean absolute error was 0.33 eV (29% of the mean size) in rev-vdW-DF2, 0.49 (43%) in r²SCAN+rVV10, 0.33 (29%) in optB88-vdW and 0.29 (25%) in RPBE. In rev-vdW-DF2, all of them were too strong. RPBE's error is mostly that of NH₃ and two alkanes, which it binds too weakly or not at all. In rev-vdW-DF2, 7 differences between them of over 0.2 eV (0.61 on average) were 25% off, and 100% had the right sign. So rev-vdW-DF2 missed our pass mark (0.2 eV and 25%, with differences under 50% off and 85% right in sign). Trends between faces are barely tested. No measured case had a halogen, a precursor or a large ligand, or was on Mo or a compound.", "In all 26 whole reactions that were checked against tabulated enthalpies (of metal halides, carbonyls and RuO₄), all four methods put the way from the gaseous precursor to the film too far uphill, by a mean 1.6 to 1.9 eV a molecule (47% to 57% of the mean size). Their spread doesn't show this error, and how it's shared among the steps is unknown.", "A random 75 early fragments were searched again, about three times as hard and from another seed. In rev-vdW-DF2 that found a state over 0.1 eV lower (3% of a mean formation energy) in 6 of them, by at most 0.8 eV. The larger ones among them had had about 50 to 65 starts on PET-MAD, where later ones have 112."], "first_starts_that_became_something_else_on_PET-MAD": {"Al(CH3)2F* + CH3*": 55, "Al(CH3)F* + 2 CH3*": 36}, "formation_energy_eV": {"reaction": "Al(solid) + 3 CH4(g) + HF(g) → Al(CH3)3F* + 2 H2(g)", "rev-vdW-DF2": -1.7, "r²SCAN+rVV10": -2.11, "optB88-vdW": -1.78, "RPBE": 0.23, "range": "2.34 eV, 161% of their mean size (0.41 eV without RPBE)", "signs": "differ, but only by RPBE's"}, "in_rev-vdW-DF2": {"bonded": "Al to 3 Ru; C to 2 Ru (×2); H to 1 Ru (×2); F to 1 Ru", "bonds_to_the_slab_Å": {"Al1–Ru(s)": [2.56, 2.56, 2.93], "C6–Ru(s)": [2.2, 2.34], "H9–Ru(s)": [1.88], "C10–Ru(s)": [2.2, 2.34], "H12–Ru(s)": [1.88], "F14–Ru(s)": [2.32]}, "own_bonds_Å": {"Al1–C2": 1.96, "C6–H9": 1.18, "C10–H12": 1.18, "Al1–F14": 1.76}, "bader_charge_e": -0.05, "bader_charges_e": {"Al1": 2.14, "C2": -0.71, "C6": -0.37, "C10": -0.37, "F14": -0.85}, "work_function_eV": {"clean": 5.3, "with_it": 4.74}, "d_band_centre_of_the_bonded_atoms_when_clean_eV": -1.46, "largest_move_of_a_slab_atom_Å": 0.12, "wavenumbers_cm-1": "65 68 79 84 124 128 137 182 194 245 248 279 338 339 404 405 567 625 626 641 651 671 807 809 1179 1226 1228 1319 1320 1402 1403 1486 1487 2176 2179 2870 2871 2933 2954 2955 3008 3011", "poses_and_their_eV_above_it_on_the_structures_mesh": [["Al to 3 Ru; C to 2 Ru (×2); H to 1 Ru (×2); F to 1 Ru", 0.0], ["C to 1 Ru; F to 1 Ru", 1.31], ["C to 1 Ru", 1.49]], "structure_Å": "Al1 0.00 0.00 2.17; C2 0.77 -0.45 3.91; H3 1.72 -1.00 3.80; H4 0.09 -1.07 4.50; H5 0.97 0.46 4.50; C6 -1.18 -2.41 1.89; H7 -0.36 -2.62 2.59; H8 -1.97 -1.85 2.43; H9 -1.67 -3.48 1.87; C10 1.50 2.23 1.89; H11 0.62 2.63 2.43; H12 2.18 3.18 1.87; H13 2.10 1.62 2.59; F14 -1.51 0.87 2.35; Ru(s) -0.39 -1.43 0.08; Ru(s) -1.74 1.00 0.04; Ru(s) 1.04 1.05 0.08; Ru(s) -1.70 -3.69 0.00; Ru(s) 2.35 3.31 0.00"}, "doubts": ["Some of these results are doubtful; see the notes after them."], "notes_on_the_results": {"doubts": ["It is 1.31 eV higher in rev-vdW-DF2 in the lowest pose found with no bond past the usual limit.", "It has a pose 0.19 eV lower in rev-vdW-DF2 that counts as broken, though its Al–C distance is only 2.76 Å, so its energy depends on where a bond is taken to end.", "In DFT 4 of its 7 starts didn't stay whole, and the lowest of those became Al(CH3)F* + 2 CH3*, so this minimum may be a high and short-lived one, whose energy is no guide to how strongly the face binds it."]}, "run_times": ["a search for a fragment's poses with the learned potential PET-MAD (78 atoms): 1,143 s on 16 vCPUs (Intel Xeon).", "relaxations with a learned potential, and not DFT (78 atoms): 15 s on one shared H100.", "rev-vdW-DF2 relaxation of a slab, 8 runs (64 to 78 atoms): 29 to 1,046 s each on 16 vCPUs (AMD EPYC, Intel Xeon).", "rev-vdW-DF2 single point on a slab, with a search for lower electronic states, 3 runs (64 to 78 atoms): 18 to 319 s each on 16 vCPUs (AMD EPYC).", "r²SCAN+rVV10 single point on a slab, with a search for lower electronic states, 2 runs (64 to 78 atoms): 115 to 204 s each on 16 vCPUs (AMD EPYC).", "optB88-vdW single point on a slab, with a search for lower electronic states, 2 runs (64 to 78 atoms): 35 to 153 s each on 16 vCPUs (AMD EPYC, Intel Xeon).", "RPBE single point on a slab, with a search for lower electronic states, 2 runs (64 to 78 atoms): 31 to 137 s each on 16 vCPUs (AMD EPYC, Intel Xeon).", "rev-vdW-DF2 force constants of an adsorbate by finite differences in the DFT code, 3 runs (78 atoms): 328 to 1,575 s each on 16 vCPUs (AMD EPYC, Intel Xeon)."]}